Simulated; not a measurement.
{"formula": "ZrTi4Co5", "space_group": "P4/mmm", "property": "phonon-limited electrical resistivity", "method": {"name": "An attempt at harmonic phonons and their coupling to the electrons by linear response in r²SCAN, without spin–orbit coupling, and then at the Boltzmann equation, whose result our own script scales to the converged plasma energy", "program": "dft", "known_error": "In our tests it gave 0.35 to 1.6 times the measured resistivities of 37 compounds, and typically 0.85 times."}, "notes": ["Zr and Ti are ordered here on sites with like surroundings, over which a real sample may mix them at random. The resistivity is the ordered model's. Scattering by disorder is left out, and can far outweigh the phonons', so the disordered alloy's may be many times higher.", "The DFT code relaxed the crystal again in r²SCAN, where its volume is 3.8% smaller, its cell's proportions change by 3% and its atoms move by up to 0.18 Å. Linear response gave its harmonic phonons and their coupling to the electrons, on a mesh that stands for a supercell 12 Å wide. The electrons' smearing of 0.4 eV, with which the phonons were calculated, can hide a weak charge-density wave. For the sums over the Fermi surface, the phonons and their coupling were interpolated onto a much denser mesh.", "Spin fluctuations are left out, and if they are strong here they would add to the resistivity.", "The remaining notes are on the crystal's structure and ground state.", "r²SCAN puts the magnetic metals Cr, Fe and Co too low in energy beside many of their compounds, so one that has been made can seem unstable, most of all where that element is among its competing phases.", "r²SCAN can give a metal moments that are too large, or that the real one lacks, and can choose the wrong order."], "caution": "Some of these results are doubtful; see the notes after them.", "values": {"resistivity_300K_microohm_cm": null}, "structure": {"cell": {"a": 3.022, "c": 15.266}, "sites": [["Zr", "1a", 0, 0, 0], ["Ti", "2g", 0, 0, 0.208], ["Ti", "2g", 0, 0, 0.4028], ["Co", "1d", 0.5, 0.5, 0.5], ["Co", "2h", 0.5, 0.5, 0.1158], ["Co", "2h", 0.5, 0.5, 0.3061]], "relaxed_in": "r²SCAN", "starting_structure": "a calculated one from the Alexandria database"}, "ground_state": {"method": "r²SCAN", "program": "dft", "energy_above_hull_meV_per_atom": 17, "magnetic_order": "ferromagnetic", "kind_of_order_is_decided_in_this_method": false}, "notes_on_the_results": {"notes": ["No value is given. The ground state has moments, which a run in PBEsol didn't keep, and this calculation is of the crystal without them.", "The run's numbers follow all the same. They may be far off.", "By the Boltzmann equation, phonons give a perfect crystal 50.9 μΩ cm at 300 K, as the inverse of its mean conductivity. It is 36.4 in the plane of a and b, and 249 along c.", "Carriers, in r²SCAN: a plasma energy of 4.05 eV, 1.12 states per eV per atom at the Fermi level, and a root mean square speed of 0.27 × 10⁶ m/s. The plasma energy is a root mean square over directions. It is 4.80 in the plane of a and b, and 1.78 along c. The density of states is averaged over much less than 0.1 eV, and a mean over that range differs from it.", "Scattering: λ = 0.73, and λ_tr = 0.80 with each collision counted by how much it turns the current. Half of λ_tr comes from phonons under 15.9 meV. The lifetime, by Drude's formula, is 5.85 fs.", "In μΩ cm, the resistivity is 1207 λ_tr over the square of the plasma energy in eV, times 0.96 for how fully 300 K excites the phonons, and times 0.90 for the rest: the current favours the states that scatter least, and the bands change within kT of the Fermi level. With only the temperature and the phonons' excitation changed, as in Ziman's formula, it rises by 0.360% per K at 300 K, and falls to 8.34 μΩ cm at 77 K, where that formula errs high. Half of the resistivity at 77 K comes from phonons under 14.2 meV.", "The mean free path, weighted by the current, is 1.98 nm. That is so short that a real crystal's resistivity would begin to saturate, below this value. A square wire 8 nm wide along a, the best of three directions at right angles, would have 41.2 μΩ cm, if its walls scatter every electron diffusely. Wires in other directions may differ: in our two tests on cubic metals, they gave up to 7% more in NiAl, and about twice as much in ReO₃.", "By Drude's formula, the resistivity is scaled from the plasma energy on the Fermi surface's mesh to the converged one. The mean free path isn't scaled, and its change with the mesh isn't given. With an eighth of the points on the mesh for the Fermi surface, the resistivity comes out within 1%, and the wire's differs by under 1%. The full mesh's density of states is within 3% of the converged one. The phonons' own mesh wasn't refined. At q = (0, 0, 0.5), q = (0.5, 0, 0.5) and q = (0.5, 0.5, 0.5) in the reciprocal axes of the cell that is given, where a distortion would double the primitive cell, the phonons are merely interpolated, so an instability there could be missed.", "The remaining notes are on the crystal's structure and ground state.", "The magnetic order is undecided, since the lowest states are too close to rank with confidence."]}, "run_times": {"this_property": ["r²SCAN single point, 2 runs (10 atoms): 9 s (64 k-points) and 27 s (676 k-points) on 4 vCPUs (Intel Xeon).", "r²SCAN relaxation (10 atoms, 288 k-points, 7 steps): 39 s on 4 vCPUs (Intel Xeon).", "r²SCAN DFPT electron–phonon coupling with its ground state, Boltzmann resistivity and Eliashberg equations (10 atoms, 432 k-points, 16-point q-mesh, 8,192-point fine k- and q-mesh): 23 min on 60 vCPUs (Intel Xeon).", "Together these used 23 vCPU-hours."]}}